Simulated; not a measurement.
{"formula": "CrRu2", "space_group": "C2/m", "property": "Mössbauer parameters", "of": {"nucleus": "99Ru"}, "method": {"name": "r²SCAN", "program": "dft", "known_error": "In our tests its isomer shifts missed 11 measured ones by 0.06 mm/s on average, of a range of 1.9."}, "notes": ["The parameters are for atoms at rest. Velocities are for the γ ray of 89.4 keV. The coupling is eQVzz, for the excited level's tabulated quadrupole moment Q of +231 mb (Stone, IAEA, INDC(NDS)-0833, 2021). A site's number counts its element's sites in the structure's order.", "The hyperfine field rests on the calculated magnetic order, leaves out its orbital and dipolar parts, which can be as large, and isn't given as a value. In our tests on two oxides, with parallel spins, it was 0.9 and 2.9 times the measured one.", "The isomer shift is against Ru metal, from the density at the nucleus by a straight line that is fitted to the measured shifts of 11 sites. Four of those are complex ions, which we calculated in salts of our own choice. We haven't compared this nucleus's calculated couplings with measured ones.", "The gradients are those of the magnetic state, whose order, uneven filling of the orbitals or slight distortion can give a site a gradient or an asymmetry that the structure's symmetry forbids.", "The remaining notes are on the crystal's structure and ground state.", "r²SCAN puts the magnetic metals Cr, Fe and Co too low in energy beside many of their compounds, so one that has been made can seem unstable, most of all where that element is among its competing phases.", "r²SCAN can give a metal moments that are too large, or that the real one lacks, and can choose the wrong order."], "caution": "The crystal's structure or ground state is in some doubt; see the notes after the results.", "values": {"sites": {"Ru1": {"isomer_shift_mm_per_s": 0.07, "quadrupole_coupling_mm_per_s": 0.08, "Vzz_1e21_V_per_m2": 1.0, "asymmetry": 0.7, "Vzz_axis": "at 66° to its shortest bond (to Cr)", "contact_hyperfine_field_T": null}, "Ru2": {"isomer_shift_mm_per_s": 0.07, "quadrupole_coupling_mm_per_s": 0.08, "Vzz_1e21_V_per_m2": 1.01, "asymmetry": 0.65, "Vzz_axis": "at 49° to its shortest bond (to Cr)", "contact_hyperfine_field_T": null}}, "mean_isomer_shift_mm_per_s": 0.07}, "structure": {"cell": {"a": 9.691, "b": 2.69, "c": 6.338, "beta": 103.94}, "sites": [["Cr", "4i", 0.0299, 0, 0.3065], ["Ru", "4i", 0.3023, 0, 0.36], ["Ru", "4i", 0.3605, 0, 0.972]], "relaxed_in": "r²SCAN", "starting_structure": "a calculated one from the Alexandria database"}, "ground_state": {"method": "r²SCAN", "program": "dft", "energy_above_hull_meV_per_atom": 77, "magnetic_order": "antiferromagnetic"}, "notes_on_the_results": {"notes": ["At Ru1 the calculation gives a contact hyperfine field of size 2.0 T.", "At Ru2 the calculation gives a contact hyperfine field of size 1.0 T.", "By Löwdin's projections, Ru1's d orbitals hold 7.27 electrons, and dxy + dx²−y² − (dxz + dyz)/2 − dz² is +0.01, with z along the axis of Vzz; Ru2's d orbitals hold 7.26 electrons, and dxy + dx²−y² − (dxz + dyz)/2 − dz² is 0.00, with z along the axis of Vzz. These counts move charge from anions to cations, so they compare only between sites with like neighbours, and to about 0.03 electron. A positive imbalance makes Vzz more positive, but uneven p orbitals, which aren't counted, often outweigh it.", "The remaining notes are on the crystal's structure and ground state.", "In its magnetic order, a distortion shifts atoms by up to 0.03 Å, which is averaged out in the structure that is given."]}, "run_times": {"this_property": ["r²SCAN single point with electric field gradients, 2 runs (12 atoms, spin-polarised): 63 s (594 k-points) and 2.2 min (1,248 k-points) on 16 vCPUs (AMD EPYC).", "r²SCAN single point (12 atoms, 576 k-points, spin-polarised): 75 s on 16 vCPUs (AMD EPYC).", "Together these used 71 vCPU-minutes."]}}